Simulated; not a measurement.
{"formula": "FeV2O4", "space_group": "C2/c", "property": "relaxed structure and ground state", "method": {"name": "HSEsol", "program": "dft", "in_general": "The crystal is relaxed with density functional theory in a plane-wave PAW code, using HSEsol, a hybrid of PBEsol with a quarter of exact exchange at short range, with spin. DFT starts from a learned potential's guess (PET-MAD or PET-OMat) where that lies near the starting structure, and from the starting structure too where the guess goes far. A few collinear magnetic orders are tried wherever a moment survives, and the relaxation keeps the starting symmetry unless such an order lowers it. All this is at 0 K, for perfectly ordered crystals, without zero-point energy, spin–orbit coupling, a Hubbard U or long-range dispersion forces. Here r²SCAN relaxes each crystal first and searches its magnetic orders. HSEsol then relaxes it again on a coarser k-mesh, and its energy is corrected to the usual mesh by the change that r²SCAN shows between the two. In HSE06, where we tested it, that leaves an error of about 2 meV per atom in an insulator, and up to 20 in a metal. Where both functionals give a crystal no moments and a gap of over 0.15 eV, and r²SCAN shows that the coarser mesh displaces its structure, that is corrected in the same way.", "caveats": ["HSEsol keeps HSE06's screening length, which HSE06's authors chose partly by its agreement with 13 solids' measured band gaps, and this crystal may have been among them."]}, "caution": "Some of these results are doubtful; see the notes after them.", "values": {"volume_Å3_per_atom": 10.54, "density_g_per_cm3": 4.99, "formation_energy_eV_per_atom": -2.466, "band_gap_eV": 1.87, "least_direct_gap_eV": 1.87, "magnetic_order": "ferromagnetic", "net_spin_moment_μB_per_formula_unit": 8.0, "largest_atomic_spin_moment_μB": 3.35}, "structure": {"cell": {"a": 8.526, "b": 8.039, "c": 6.057, "beta": 134.72}, "sites": [["Fe", "4e", 0, 0.3749, 0.25], ["V", "4a", 0, 0, 0], ["V", "4c", 0.25, 0.25, 0], ["O", "8f", 0.0051, 0.2462, 0.9745], ["O", "8f", 0.2194, 0.0037, 0.9603]], "relaxed_in": "HSEsol", "starting_structure": "a measured one from the Crystallography Open Database", "before_relaxation": {"space_group": "Fd-3m", "origin_choice": 2, "cell": {"a": 8.453}, "sites": [["Fe", "8a", 0.125, 0.125, 0.125], ["V", "16d", 0.5, 0.5, 0.5], ["O", "32e", 0.261, 0.261, 0.261]]}}, "measured": ["Measured at an unlisted temperature, in space group Fd-3m: a = 8.453 Å (Reuter et al., Zeitschrift für anorganische und allgemeine Chemie, 1969; COD 9012329). The relaxed volume is 2.3% smaller. The relaxed crystal is less symmetric than the measured one: its cell's shape differs by strains of up to 4.2%, and its atoms are displaced by up to 0.10 Å."], "notes_on_the_results": {"notes": ["Relaxed FeV₂O₄: space group C2/c, which is within 0.1 Å of space group I4_1/amd, 14 atoms in the primitive cell, 10.54 Å³ per atom, 4.99 g/cm³", "The crystal began in space group Fd-3m with 14 atoms in the primitive cell, and lost some of that symmetry.", "Neighbours: Fe has 4 O at 1.99 Å [FeO₄ tetrahedron, angles 105 to 117°]. V1 has 6 O (2 at 1.98, 2 at 1.99 and 2 at 2.05 Å) [VO₆ octahedron, angles 83 to 97°]. V2 has 6 O (2 at 1.98, 2 at 1.99 and 2 at 2.05 Å) [VO₆ octahedron, angles 83 to 97°]. O1 has 3 V (1 at 1.98, 1 at 1.99 and 1 at 2.05 Å) and 1 Fe at 1.99 Å. O2 has 3 V (1 at 1.98, 1 at 1.99 and 1 at 2.05 Å) and 1 Fe at 1.99 Å. The shortest V–V distance is 2.93 Å, Fe–V 3.37 Å and Fe–Fe 3.63 Å.", "Formation energy: −2.466 eV per atom, from ferromagnetic bcc Fe (space group Im-3m), bcc V (space group Im-3m, ferromagnetic in the lowest state that our search found in HSEsol, unlike the real metal) and O₂ molecules.", "Magnetism: undecided, since the states that were compared may fill their orbitals differently. The results here are for the one that ends lowest, which is ferromagnetic, with a net moment of 8.00 μB per formula unit (μ₀M = 1.264 T). That doubt is from r²SCAN's search. The moments within atomic spheres, whose radii are about 0.4 of each atom's shortest bond and so grow with it, are Fe 3.35, V1 1.54, V2 1.55, O1 0.05, O2 0.05 μB. r²SCAN searched the magnetic orders from 20 collinear starts, and its best with opposed spins was then relaxed in HSEsol too. In HSEsol that lies 85 meV per Fe or V atom above parallel spins.", "The d or f electrons can settle in several states. Started from orbitals that a U had ordered, they end 24 meV per atom lower than from the usual start, before HSEsol moves any atom, and that state is given. The U itself isn't in the result.", "HSEsol began from r²SCAN's result, and ran on a coarser k-mesh. r²SCAN makes this crystal a metal, unlike HSEsol, so it can't correct the energy for that mesh, which may leave it off by a few meV per atom.", "r²SCAN had relaxed the crystal to 10.49 Å³ per atom.", "Band gap (HSEsol): 1.87 eV, direct, at Γ. Both edges belong to the minority spin. On this structure r²SCAN has no gap."]}, "run_times": {"this_calculation": ["r²SCAN single point, 13 runs (spin-polarised): from 13 s (14 atoms, 128 k-points, light settings) to 91 s (28 atoms, 64 k-points, light settings) on 4 vCPUs, summing to 7.8 min.", "r²SCAN relaxation (14 atoms, 6×6×6 k-mesh, spin-polarised, 6 steps): 25 s on 16 vCPUs (AMD EPYC).", "r²SCAN single point, 16 runs (14 atoms): from 6 s (5×5×5 k-mesh, light settings) to 36 s (5×5×5 k-mesh, spin-polarised, light settings) on 4 vCPUs, summing to 4.8 min.", "r²SCAN single point, 6 runs (spin-polarised): from 11 s (14 atoms, 294 k-points) to 31 s (14 atoms, 576 k-points) on 16 vCPUs (AMD EPYC), summing to 93 s.", "r²SCAN relaxation, 5 runs (14 atoms, spin-polarised): from 8 s (7×7×7 k-mesh, 5 steps) to 28 s (245 k-points, 9 steps) on 16 vCPUs, summing to 91 s.", "HSEsol single point, 4 runs (14 atoms, 4×4×4 k-mesh, spin-polarised): 1.9 to 7.6 min each on 16 vCPUs, summing to 18 min.", "PBEsol+U single point, 3 runs (14 atoms, 16 k-points, spin-polarised): 7 to 20 s each on 4 vCPUs, summing to 35 s.", "PBEsol+U search for the lowest filling of the orbitals, 2 runs (14 atoms, 16 k-points, spin-polarised, light settings): 50 s to 3.0 min each on 4 vCPUs (Intel Xeon).", "PBEsol+U single point (14 atoms, 16 k-points, spin-polarised): 26 s on 4 vCPUs (Intel Xeon).", "HSEsol relaxation, 2 runs (14 atoms, 4×4×4 k-mesh, spin-polarised): 6.6 min (5 steps) and 42 min (9 steps) on 16 vCPUs (AMD EPYC).", "r²SCAN single point with band energies, 4 runs (14 atoms, 576 k-points, spin-polarised): from 20 s (bands at 39 k-points) to 32 s (bands at 403 k-points) on 16 vCPUs (AMD EPYC), summing to 1.7 min.", "HSEsol single point with band energies (14 atoms, 5×5×5 k-mesh, bands at 9 k-points, spin-polarised): 19 min on 16 vCPUs (AMD EPYC).", "Together these used 25 vCPU-hours."]}}